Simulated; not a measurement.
{"formula": "KSbOSe", "space_group": "Cc", "property": "relaxed structure and formation energy", "method": {"name": "r²SCAN+rVV10", "program": "dft"}, "notes": ["A learned potential took the relaxation's first steps, and DFT finished it. No distortion of lower symmetry was looked for, except any that an order of spins or orbitals brings, so the crystal may be unstable against one.", "The values with spin–orbit coupling rest on a further run, with no atom moved. All the others leave it out.", "The hull is built from a list of measured and predicted phases of these elements, in the same method. Most of those were relaxed by a learned potential and then loosely by DFT, which in a few left the potential's cell as it was.", "Our list of phases has no other structure of this formula, so none was compared.", "The gap in r²SCAN+rVV10 is typically 20 to 30% too narrow, by our tests.", "With spin–orbit coupling a gap in r²SCAN+rVV10 is usually too narrow, so it needn't be nearer the real one than the gap without."], "structure": {"cell": {"a": 7.282, "b": 10.711, "c": 5.823, "beta": 114.36}, "sites": [["K", "4a", 0, 0.126, 0], ["Sb", "4a", 0.0434, 0.43, 0.7357], ["O", "4a", 0.2236, 0.4958, 0.0899], ["Se", "4a", 0.307, 0.1206, 0.6463]], "relaxed_in": "r²SCAN+rVV10", "before_relaxation": {"source": "a calculated one from the Open Quantum Materials Database", "space_group": "Cc", "cell": {"a": 7.717, "b": 10.245, "c": 5.917, "beta": 116.18}, "sites": [["K", "4a", 0, 0.1219, 0], ["Sb", "4a", 0.0454, 0.424, 0.6969], ["O", "4a", 0.2207, 0.4915, 0.0696], ["Se", "4a", 0.3123, 0.1207, 0.6298]]}}, "values": {"formation_energy_eV_per_atom": -1.227, "energy_above_hull_meV_per_atom": 41, "cohesive_energy_eV_per_atom": 3.54, "band_gap_eV": 1.9, "gap_is_direct": false, "least_direct_gap_eV": 2.04, "density_g_per_cm3": 4.11, "volume_Å3_per_atom": 25.86, "magnetic_order": "none", "formation_energy_with_spin_orbit_eV_per_atom": -1.22, "band_gap_with_spin_orbit_eV": 1.79, "least_direct_gap_with_spin_orbit_eV": 1.99, "dimensions_of_bonding": 3, "is_polar": true, "nearest_neighbours_Å": {"Sb–O": 2.0, "Sb–Se": 2.58, "K–O": 2.67}, "neighbours": {"K": "2 O at 2.67 and 2.74 Å (65° apart) and 4 Se at 3.33 to 3.61 Å", "Sb": "2 O at 2.00 and 2.06 Å (92° apart) and 2 Se at 2.58 and 3.19 Å [SbO₂Se trigonal pyramid; 1 more Se at 3.52 Å]", "O": "2 Sb at 2.00 and 2.06 Å (108° apart) and 2 K at 2.67 and 2.74 Å", "Se": "3 Sb (1 at 2.58, 1 at 3.19 and 1 at 3.52 Å) and 4 K at 3.33 to 3.61 Å"}, "shortest_distances_of_other_pairs_Å": {"Sb–Sb": 3.28, "K–Sb": 3.66, "K–K": 3.97}, "lowest_mixture_of_other_formulas": [{"formula": "KSb5O8", "space_group": "P-1", "share_of_atoms": 0.438, "formation_energy_eV_per_atom": -1.535, "structure_is_by_analogy": true}, {"formula": "K3SbSe3", "space_group": "P2_13", "share_of_atoms": 0.438, "formation_energy_eV_per_atom": -1.13, "structure_is_from": "the Materials Project"}, {"formula": "KSbSe2", "space_group": "P-1", "share_of_atoms": 0.125, "formation_energy_eV_per_atom": -0.814, "structure_is_from": "the Materials Project"}], "energy_above_that_mixture_meV_per_atom": 41}, "notes_on_the_results": {"notes": ["Through its 2 O and 2 Se, Sb shares edges with 2 Sb. That count leaves out K.", "The formation energy is relative to bcc K, rhombohedral Sb, O₂ molecules and trigonal Se.", "No moments survive from a start with parallel spins.", "The band gap is indirect, from a point near k = (0.57, 0, −0.38) to the zone-boundary point k = (0, 1, 0). The least direct gap lies at the zone-boundary point k = (0, 1, 0). Here k is in the reciprocal axes of the conventional cell."], "on_the_method": {"known_error": "On compounds with a large volume per atom in our tests, it missed measured formation enthalpies by 0.06 eV per atom and volumes by 1.7% on average. Its competing phases and elements may have used any of our builds. Put on one zero, their energies agreed within 0.13 meV per atom in nine of ten, but about one magnetic run in fifty ended in another state."}}, "run_times": {"relaxation_and_ground_state": ["The learned potential PET-MAD, first guess at the structure, which DFT may not use (8 atoms): 10 s on 4 vCPUs (Intel Xeon).", "r²SCAN+rVV10 single point, 3 runs (8 atoms): from 9 s (36 k-points) to 23 s (200 k-points) on 4 vCPUs (Intel Xeon), summing to 50 s.", "r²SCAN+rVV10 relaxation (8 atoms, 48 k-points, 7 steps): 27 s on 4 vCPUs (Intel Xeon).", "r²SCAN+rVV10 single point with band energies (8 atoms, 63 k-points, bands at 98 k-points): 10 s on 16 vCPUs (Intel Xeon).", "r²SCAN+rVV10 single point with band energies, 2 runs (8 atoms, 63 k-points): 14 s (bands at 10 k-points) and 21 s (bands at 30 k-points) on 4 vCPUs (Intel Xeon).", "r²SCAN+rVV10+SOC single point with band energies, 2 runs (8 atoms, 36 k-points): 16 s (bands at 12 k-points) and 16 s (with a search for the band edges over many further k-points) on 16 vCPUs (Intel Xeon).", "Together these used 19 vCPU-minutes."]}}